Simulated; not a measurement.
{"formula": "Hf(SeO4)2", "space_group": "P-3m1", "property": "phonon spectrum", "method": {"name": "harmonic phonons by finite displacements in r²SCAN+rVV10", "program": "Our DFT code for the forces and phonopy 4.13 for the interpolation, with our own scripts for the force constants and sums", "known_error": "In our tests of r²SCAN, 11 of 136 crystals with a measured structure had an imaginary mode, and in 7 crystals whose lowest mode was at 20i to 73i cm⁻¹, VASP's lay within 9 cm⁻¹ of it."}, "notes": ["The force constants are from frozen waves at 4 distinct wavevectors, on a superlattice that is at least 11 Å across.", "The LO–TO splitting is from Born charges and ε∞ found by perturbation theory in our DFT code with r²SCAN.", "The optical frequencies at Γ are without the shift of the longitudinal modes.", "The zone's boundary is listed only where a wave doubles the cell.", "The dispersion's lines are in the reciprocal axes of the conventional cell, and run from Γ up to the wave that doubles the primitive cell. A point with * is interpolated, which is least sure for the lowest branches, and can make a real mode imaginary. At ζ = 0 the longitudinal modes have their shift for that direction.", "A negative frequency is an imaginary one.", "The values leave out spin–orbit coupling.", "The remaining notes are on the crystal's structure and ground state.", "The gap in r²SCAN+rVV10 is typically 20 to 30% too narrow, by our tests."], "caution": "Some of these results are doubtful; see the notes after them.", "structure": {"cell": {"a": 5.508, "c": 6.041}, "sites": [["Hf", "1a", 0, 0, 0], ["Se", "2d", "1/3", "2/3", 0.3022], ["O", "2d", "1/3", "2/3", 0.5655], ["O", "6i", 0.1741, 0.8259, 0.1965]], "relaxed_in": "r²SCAN+rVV10", "starting_structure": "a calculated one from the Alexandria database"}, "values": {"has_imaginary_modes": true, "most_imaginary_frequency_cm-1": -50, "most_imaginary_at": "Γ", "highest_frequency_cm-1": 1064, "optical_frequencies_at_gamma_cm-1": [-50, -50, 36, 147, 147, 150, 178, 178, 191, 191, 207, 233, 301, 301, 335, 335, 340, 399, 402, 402, 404, 404, 828, 828, 842, 842, 940, 980, 995, 1039], "highest_longitudinal_frequency_at_gamma_cm-1": 1054, "frequencies_at_zone_boundary_cm-1": {"M": [-35, 56, 60, 87, 108, 116, 158, 164, 165, 181, 196, 202, 209, 210, 245, 283, 303, 312, 323, 370, 379, 379, 413, 424, 426, 831, 841, 847, 955, 963, 993, 998, 1049], "L": [-29, 31, 62, 89, 116, 118, 157, 160, 173, 185, 188, 196, 200, 204, 235, 280, 312, 313, 323, 360, 374, 400, 409, 416, 434, 829, 845, 848, 946, 957, 990, 997, 1049], "A": [-28, -28, 33, 46, 46, 52, 150, 152, 152, 161, 161, 192, 208, 208, 268, 284, 284, 345, 345, 387, 387, 391, 401, 414, 414, 828, 828, 842, 842, 969, 987, 1023, 1064]}, "dispersion_cm-1": {"(ζ, 0, 0)": {"ζ = 0": [-50, -50, 0, 0, 0, 36, 147, 148, 150, 178, 191, 191, 207, 233, 259, 301, 314, 335, 335, 340, 399, 402, 404, 404, 412, 827, 842, 842, 940, 980, 995, 1009, 1039], "ζ = 1/4*": [-43, 37, 47, 62, 71, 86, 152, 161, 172, 176, 178, 196, 204, 221, 257, 293, 307, 320, 331, 356, 384, 389, 407, 420, 424, 829, 842, 845, 946, 973, 994, 1003, 1046], "ζ = 1/2": [-35, 56, 60, 87, 108, 116, 158, 164, 165, 181, 196, 202, 209, 210, 245, 283, 303, 312, 323, 370, 379, 379, 413, 424, 426, 831, 841, 847, 955, 963, 993, 998, 1049]}, "(ζ, ζ, 0)": {"ζ = 0": [-50, -50, 0, 0, 0, 36, 147, 148, 150, 178, 191, 191, 207, 233, 259, 301, 314, 335, 335, 340, 399, 402, 404, 404, 412, 827, 842, 842, 940, 980, 995, 1009, 1039], "ζ = 1/3*": [56, 70, 70, 99, 99, 108, 167, 172, 172, 193, 194, 200, 200, 219, 219, 282, 302, 302, 331, 372, 372, 382, 419, 426, 426, 839, 839, 842, 960, 960, 995, 995, 1047], "ζ = 1/2": [-35, 56, 60, 87, 108, 116, 158, 164, 165, 181, 196, 202, 209, 210, 245, 283, 303, 312, 323, 370, 379, 379, 413, 424, 426, 831, 841, 847, 955, 963, 993, 998, 1049]}, "(0, 0, ζ)": {"ζ = 0": [-50, -50, 0, 0, 0, 36, 147, 147, 150, 178, 178, 191, 191, 207, 263, 301, 301, 335, 335, 392, 399, 402, 402, 404, 404, 827, 827, 842, 842, 974, 980, 1039, 1054], "ζ = 1/4*": [-42, -42, 32, 32, 34, 36, 150, 150, 150, 168, 168, 200, 201, 201, 265, 292, 292, 341, 341, 391, 392, 392, 400, 411, 411, 828, 828, 842, 842, 971, 984, 1030, 1061], "ζ = 1/2": [-28, -28, 33, 46, 46, 52, 150, 152, 152, 161, 161, 192, 208, 208, 268, 284, 284, 345, 345, 387, 387, 391, 401, 414, 414, 828, 828, 842, 842, 969, 987, 1023, 1064]}}, "density_of_states": {"bin_width_cm-1": 100, "percent_of_modes": [13, 22, 12, 18, 9, 0, 0, 0, 10, 10, 5], "percent_imaginary": 1.9}, "mean_frequency_cm-1": null, "zero_point_energy_meV_per_atom": null, "vibrational_entropy_J_per_K_mol_atoms": null, "isochoric_heat_capacity_J_per_K_mol_atoms": null}, "ground_state": {"method": "r²SCAN+rVV10", "program": "our DFT code", "energy_above_hull_meV_per_atom": 31, "magnetic_order": "none"}, "notes_on_the_results": {"notes": ["There are imaginary modes at 4 of the 4 wavevectors that were calculated. The lowest calculated mode is 50i cm⁻¹ at Γ. It has 91% of its kinetic energy on O. O moves furthest. So the crystal would distort at 0 K, unless zero-point motion prevents it. Heat can make such a structure stable, which harmonic phonons can't show.", "The sums over the modes don't count as values, since they need every mode to be real. With every imaginary mode, which is 1.9% of all, taken as a real one of the same size, the sums over the zone give a mean frequency of 400 cm⁻¹, a zero-point energy of 74.3 meV per atom, and at 298 K an entropy of 22.6 and a heat capacity of 18.1 J/(K·mol of atoms). The lowest gap in the spectrum runs from 118 to 147 cm⁻¹."]}, "run_times": {"this_property": ["Our DFT code, r²SCAN+rVV10 single point, 11 runs (11 atoms, 4×4×4 k-mesh): 9 to 19 s each on 4 vCPUs (Intel Xeon), summing to 2.8 min.", "Our DFT code, r²SCAN+rVV10 single point, 27 runs (22 atoms, 32 k-points): 6 to 20 s each on 16 vCPUs, summing to 5.0 min.", "Our DFT code, r²SCAN DFPT permittivity and Born charges with their ground state (11 atoms, 4×4×4 k-mesh, further k-points of its own for the field's response): 13 s on 16 vCPUs (Intel Xeon).", "phonopy, phonon spectrum and thermal properties from given force constants (11 atoms): 4 s on 4 vCPUs (AMD EPYC).", "phonopy, phonon density of states from given force constants (11 atoms): 3 s on 4 vCPUs (AMD EPYC).", "phonopy, phonon dispersion from given force constants (11 atoms): 2 s on 4 vCPUs (AMD EPYC).", "Together these used 96 vCPU-minutes."]}}